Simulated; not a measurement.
{"material": "amorphous SiO₂/largely crystalline HfO₂ with an oxide layer of 75% Ti and 25% Hg", "family": "dipole layers between amorphous silica and largely crystalline hafnia", "design": {"dopant": "Ti", "codopant": "Hg", "share": 25}, "added_cations_1e14_per_cm2": {"Hg": 1.81, "Ti": 5.44}, "method": "Learned potentials made this structure. NEP89 quenched the two films, and PET-MAD relaxed them, and then, with every mass set to 25 u, melted the middle of the stack at 5000 K, held it at 3200 K for 4.5 ps, cooled it to 1400 K in 9 ps and then to 100 K, and relaxed it. r²SCAN at 500 eV (PAW, Γ point, dipole correction) then relaxed it for up to 12 steps, towards 0.12 eV/Å. Atoms tagged 0 stayed where the potentials put them, and those tagged 2 moved as one body. The undoped stacks' and crystalline oxides' values were calculated beforehand in the DFT code, with the same PAW files. A threshold shift is the vacuum step of a blank, which is the same stack with a layer of HfO₂, less this stack's.", "check_against_measurements": "This method missed its check: for six elements, differences between mean shifts were 0.32 V off, where 0.25 was allowed and predicting no change gives 0.44. That supports a large change's direction, and not its size. The other quantities are unchecked. No measured shift was compared for Hg. Measured with Ti alone, in other stacks: about +0.25 V for 1 nm of its oxide (Maeng et al., Applied Physics Letters 96, 082905, 2010).", "limits": "There is no silicon channel, gate metal or fixed charge, and the layer was put at the interface by hand. The potentials have no explicit long-range electrostatics. PET-MAD's energies favour large dipoles more than r²SCAN's do, so it probably exaggerates differences between layers. The slab's free faces can set its gap. The melt's height is fixed by an assumed volume for each oxide, which the added thickness mostly repeats.", "note": "This is one small glass. Its step scatters from glass to glass by 0.6 to 1.2 V, depending on the layer, so only the mean of many is a prediction. A state's shares are as the DFT code divides it among the atoms, and another division would give other shares.", "zero_of_the_shifts": "The blank only adds HfO₂ to HfO₂, which should shift nothing, yet its vacuum step lies 0.26 ± 0.05 V from that of the stack with no layer, for an unknown cause. So the zero of these shifts is unsure by about that much, and those from the blank were mostly more negative than the measured ones.", "threshold_shift_of_all_cells_V": {"mean": -0.39, "standard_error": 0.068, "cells": 112, "mean_from_the_stack_with_no_layer": -0.12}, "r2SCAN": {"vacuum_step_hafnia_less_silica_eV": -1.288, "slab_gap_eV": 2.629, "highest_filled_state_shares": {"O": 0.94, "Si": 0.0, "Hf": 0.05, "Hg": 0.0, "Ti": 0.01}, "lowest_empty_state_shares": {"O": 0.48, "Si": 0.03, "Hf": 0.01, "Hg": 0.42, "Ti": 0.06}, "threshold_shift_V": -0.338, "largest_force_left_eV_per_angstrom": 0.084, "dopants": {"Hg": {"effective_coordination_number": 2.5, "oxygen_bond_angstrom": 2.103, "share_of_its_oxygens_on_Si": 0.4, "share_of_its_oxygens_on_Hf": 0.4}, "Ti": {"effective_coordination_number": 4.35, "oxygen_bond_angstrom": 1.872, "share_of_its_oxygens_on_Si": 0.21, "share_of_its_oxygens_on_Hf": 0.67}}, "Si_O_Si_bridges": 43, "oxygens_on_one_Si": 10, "O_O_bonds": 0}, "structure_from_the_learned_potentials": {"cell_angstrom": [10.5, 10.5, 29.0], "elements": "O Si O O O O O O O O O O O Si Si Si O O Si Si O O O O Si Si O Si Si O Si O Si O O O O Si O Si Si O O O Si O O O O O Si O O O O O O O Si O Si O Si O O Si Si Si Si O O O O Hf O O O Hf O O O Hf O O Hf O O Hf Hf O O Hf O O O O Hf O O O O Hf Hf O Hf O Hf Hf O Hf O O O Hf O O Hf O O Hf O O O Hf Hf O Hf O O O O Hf Hf O O Hf O O O O O Hf O O Hg O Ti O Hg Ti Ti O O O Ti O O Ti O Ti O O O O O O", "tags": "1001100011101111001100100000111001101100011111010110100111100001110011001211212221112211222111111221212222212112122211212211211122122112211122211111111111111111111111", "positions_angstrom": [[8.878, 7.652, 13.24], [8.002, 7.991, 6.087], [7.133, 3.147, 7.458], [8.156, 6.353, 9.391], [1.485, 5.948, 10.594], [8.863, 3.274, 5.55], [6.727, 7.056, 5.7], [1.797, 2.548, 8.537], [9.709, 5.723, 11.738], [5.618, 5.179, 12.798], [3.522, 7.71, 9.958], [3.029, 1.208, 6.623], [8.568, 0.411, 11.303], [4.581, 10.273, 12.249], [8.326, 2.309, 13.726], [0.478, 8.972, 10.785], [7.755, 9.486, 5.425], [6.931, 1.698, 5.201], [5.358, 5.288, 11.212], [4.118, 1.856, 14.555], [6.109, 5.636, 7.833], [7.339, 0.576, 7.561], [10.439, 4.063, 9.805], [2.779, 5.827, 8.438], [5.842, 5.8, 6.246], [6.678, 1.872, 8.328], [9.803, 2.257, 8.006], [6.895, 0.259, 6.003], [3.288, 9.275, 9.59], [0.747, 7.85, 11.944], [0.449, 4.838, 11.109], [10.271, 7.116, 8.218], [10.006, 3.238, 6.687], [9.809, 1.835, 13.067], [4.032, 3.47, 14.338], [5.298, 10.439, 6.005], [6.341, 4.408, 10.197], [7.134, 1.13, 11.335], [10.113, 4.796, 7.133], [2.876, 5.554, 6.839], [8.895, 7.682, 8.876], [6.971, 1.838, 9.896], [7.218, 2.247, 12.53], [3.725, 10.184, 10.857], [10.268, 6.882, 12.747], [7.968, 1.346, 14.953], [8.03, 8.326, 7.672], [3.813, 5.155, 10.831], [1.516, 6.285, 6.254], [4.286, 1.12, 13.103], [10.018, 0.955, 11.711], [4.183, 9.732, 8.17], [6.098, 10.462, 11.68], [0.881, 2.665, 6.038], [4.234, 6.1, 6.115], [9.53, 8.634, 10.05], [0.433, 10.173, 11.884], [1.616, 9.296, 9.643], [2.925, 6.209, 9.968], [3.01, 3.944, 6.645], [10.464, 6.344, 6.794], [6.355, 4.455, 5.431], [4.367, 0.51, 7.208], [8.734, 3.853, 14.067], [0.224, 1.655, 10.461], [6.67, 5.777, 9.335], [2.219, 2.569, 6.957], [7.271, 3.165, 5.845], [0.326, 2.616, 9.216], [5.882, 6.694, 10.473], [9.401, 7.14, 5.788], [5.075, 1.674, 8.111], [7.387, 10.226, 19.946], [9.215, 10.202, 23.371], [1.967, 7.026, 17.743], [0.536, 1.725, 20.242], [5.715, 8.739, 21.978], [9.054, 6.107, 19.663], [2.215, 0.962, 21.791], [2.216, 3.487, 21.979], [7.466, 0.996, 23.747], [10.45, 3.642, 17.54], [5.649, 2.839, 18.311], [6.185, 9.546, 15.165], [7.464, 7.62, 22.268], [3.963, 6.246, 23.739], [5.804, 7.66, 18.253], [7.587, 8.843, 18.522], [2.215, 10.204, 23.372], [3.966, 9.054, 23.799], [9.213, 0.956, 21.788], [5.879, 1.023, 19.498], [2.05, 9.533, 18.762], [9.095, 7.342, 18.104], [1.765, 4.36, 18.623], [8.483, 3.787, 16.986], [0.428, 8.62, 17.838], [3.965, 0.996, 23.742], [2.215, 8.737, 21.98], [3.779, 8.768, 16.332], [5.716, 6.213, 21.786], [3.709, 3.486, 18.3], [3.965, 2.371, 22.272], [9.215, 3.482, 21.983], [5.715, 4.956, 23.368], [7.462, 3.806, 23.798], [3.964, 7.623, 22.269], [0.208, 3.995, 14.165], [7.464, 9.054, 23.794], [4.099, 8.899, 18.304], [3.862, 2.256, 20.103], [0.466, 3.803, 23.798], [5.77, 10.178, 17.858], [5.716, 10.205, 23.371], [9.217, 8.733, 21.98], [0.462, 6.244, 23.748], [9.218, 1.013, 19.52], [3.827, 7.487, 19.985], [9.218, 6.206, 21.787], [2.349, 0.833, 19.705], [2.209, 6.211, 21.789], [3.966, 3.806, 23.797], [4.075, 5.007, 19.597], [2.226, 6.093, 19.567], [0.464, 7.617, 22.273], [9.57, 4.252, 19.237], [5.649, 6.276, 19.694], [8.178, 9.606, 16.741], [0.466, 9.053, 23.799], [7.464, 6.247, 23.739], [4.191, 4.688, 16.738], [2.215, 4.955, 23.371], [7.464, 2.369, 22.273], [0.449, 7.016, 20.046], [2.575, 1.784, 17.865], [0.465, 2.368, 22.272], [5.715, 3.488, 21.977], [0.706, 4.92, 16.088], [7.467, 7.406, 20.191], [0.492, 2.577, 15.56], [5.718, 0.962, 21.79], [9.215, 4.954, 23.371], [0.463, 0.994, 23.743], [7.628, 1.397, 17.913], [7.243, 6.368, 13.149], [3.032, 6.336, 14.8], [6.787, 0.574, 16.198], [0.454, 6.088, 13.964], [8.68, 8.652, 15.056], [4.409, 5.183, 15.024], [4.847, 8.398, 14.912], [4.393, 8.953, 13.17], [0.98, 3.91, 12.318], [7.121, 5.063, 19.177], [1.396, 1.193, 16.411], [7.58, 2.345, 20.142], [4.201, 10.309, 19.766], [1.508, 6.526, 15.864], [10.373, 1.715, 17.876], [7.477, 3.355, 18.382], [5.637, 6.677, 15.019], [5.352, 1.556, 15.606], [0.692, 10.102, 16.494], [2.776, 1.218, 15.208], [0.284, 7.77, 15.937], [9.664, 9.653, 19.049]]}, "structure_after_r2SCAN": {"cell_angstrom": [10.5, 10.5, 29.0], "elements": "O Si O O O O O O O O O O O Si Si Si O O Si Si O O O O Si Si O Si Si O Si O Si O O O O Si O Si Si O O O Si O O O O O Si O O O O O O O Si O Si O Si O O Si Si Si Si O O O O Hf O O O Hf O O O Hf O O Hf O O Hf Hf O O Hf O O O O Hf O O O O Hf Hf O Hf O Hf Hf O Hf O O O Hf O O Hf O O Hf O O O Hf Hf O Hf O O O O Hf Hf O O Hf O O O O O Hf O O Hg O Ti O Hg Ti Ti O O O Ti O O Ti O Ti O O O O O O", "tags": "1001100011101111001100100000111001101100011111010110100111100001110011001211212221112211222111111221212222212112122211212211211122122112211122211111111111111111111111", "positions_angstrom": [[8.878, 7.801, 13.162], [8.002, 7.991, 6.087], [7.133, 3.147, 7.458], [8.147, 6.36, 9.397], [1.443, 6.048, 10.507], [8.863, 3.274, 5.55], [6.727, 7.056, 5.7], [1.797, 2.548, 8.537], [9.703, 5.833, 11.677], [5.597, 5.265, 12.813], [3.494, 7.785, 9.949], [3.029, 1.208, 6.623], [8.515, 0.452, 11.39], [4.47, 10.515, 12.156], [8.355, 2.543, 13.626], [0.46, 9.065, 10.727], [7.755, 9.486, 5.425], [6.931, 1.698, 5.201], [5.332, 5.354, 11.225], [3.997, 2.124, 14.372], [6.109, 5.636, 7.833], [7.339, 0.576, 7.561], [10.425, 4.099, 9.777], [2.779, 5.827, 8.438], [5.842, 5.8, 6.246], [6.678, 1.872, 8.328], [9.803, 2.257, 8.006], [6.895, 0.259, 6.003], [3.257, 9.339, 9.556], [0.772, 7.939, 11.858], [0.433, 4.935, 11.042], [10.271, 7.116, 8.218], [10.006, 3.238, 6.687], [9.812, 1.972, 13.014], [3.764, 3.727, 14.177], [5.298, 10.439, 6.005], [6.294, 4.448, 10.218], [7.121, 1.251, 11.342], [10.113, 4.796, 7.133], [2.876, 5.554, 6.839], [8.895, 7.682, 8.876], [7.026, 1.896, 9.872], [7.239, 2.448, 12.442], [3.67, 10.34, 10.748], [10.249, 7.021, 12.657], [7.96, 1.636, 14.873], [8.03, 8.326, 7.672], [3.778, 5.253, 10.861], [1.516, 6.285, 6.254], [4.138, 1.411, 12.906], [9.982, 1.019, 11.711], [4.183, 9.732, 8.17], [6.02, 10.653, 11.68], [0.881, 2.665, 6.038], [4.234, 6.1, 6.115], [9.511, 8.692, 10.012], [0.401, 10.235, 11.867], [1.587, 9.381, 9.579], [2.91, 6.279, 9.952], [3.01, 3.944, 6.645], [10.464, 6.344, 6.794], [6.355, 4.455, 5.431], [4.367, 0.51, 7.208], [8.784, 4.085, 13.92], [0.164, 1.676, 10.431], [6.652, 5.801, 9.341], [2.219, 2.569, 6.957], [7.271, 3.165, 5.845], [0.32, 2.648, 9.207], [5.869, 6.743, 10.463], [9.401, 7.14, 5.788], [5.075, 1.674, 8.111], [7.369, 10.623, 19.753], [9.227, 10.617, 23.167], [2.014, 7.367, 17.581], [0.54, 2.135, 20.044], [5.727, 9.154, 21.774], [9.067, 6.487, 19.465], [2.227, 1.377, 21.587], [2.228, 3.902, 21.775], [7.478, 1.411, 23.543], [10.552, 3.934, 17.453], [5.647, 3.23, 18.099], [6.122, 9.856, 14.977], [7.476, 8.035, 22.063], [3.975, 6.662, 23.535], [5.807, 8.057, 18.063], [7.592, 9.222, 18.342], [2.228, 10.619, 23.168], [3.978, 9.469, 23.595], [9.225, 1.371, 21.584], [5.869, 1.432, 19.302], [2.038, 9.953, 18.524], [9.08, 7.703, 17.895], [1.794, 4.726, 18.522], [8.591, 4.141, 16.822], [0.42, 8.915, 17.672], [3.977, 1.411, 23.538], [2.227, 9.152, 21.776], [3.736, 9.049, 16.181], [5.728, 6.628, 21.582], [3.719, 3.872, 18.088], [3.977, 2.786, 22.068], [9.227, 3.897, 21.779], [5.727, 5.371, 23.164], [7.474, 4.221, 23.594], [3.976, 8.038, 22.065], [0.262, 4.229, 14.075], [7.476, 9.469, 23.59], [4.092, 9.282, 18.137], [3.865, 2.661, 19.895], [0.478, 4.218, 23.594], [5.726, 10.586, 17.659], [5.728, 10.62, 23.167], [9.229, 9.148, 21.776], [0.474, 6.659, 23.544], [9.206, 1.364, 19.346], [3.847, 7.887, 19.804], [9.23, 6.621, 21.583], [2.346, 1.238, 19.504], [2.221, 6.626, 21.585], [3.978, 4.221, 23.593], [4.117, 5.414, 19.349], [2.257, 6.471, 19.405], [0.477, 8.032, 22.069], [9.619, 4.647, 19.068], [5.686, 6.664, 19.487], [8.098, 9.933, 16.526], [0.478, 9.468, 23.595], [7.476, 6.662, 23.535], [4.142, 5.032, 16.492], [2.227, 5.37, 23.167], [7.476, 2.784, 22.069], [0.462, 7.439, 19.817], [2.525, 2.203, 17.67], [0.478, 2.783, 22.068], [5.727, 3.903, 21.773], [0.832, 5.166, 15.993], [7.484, 7.801, 19.99], [0.517, 2.833, 15.456], [5.73, 1.377, 21.586], [9.227, 5.369, 23.167], [0.475, 1.409, 23.539], [7.599, 1.766, 17.726], [7.26, 6.467, 13.192], [3.014, 6.647, 14.557], [6.7, 0.887, 16.023], [0.455, 6.277, 13.885], [8.688, 8.936, 14.898], [4.343, 5.453, 14.758], [4.805, 8.676, 14.774], [4.231, 9.22, 13.088], [1.012, 4.038, 12.246], [7.154, 5.463, 18.93], [1.356, 1.419, 16.268], [7.583, 2.75, 19.934], [4.186, 10.711, 19.582], [1.562, 6.807, 15.731], [10.334, 2.001, 17.719], [7.505, 3.72, 18.156], [5.597, 6.95, 14.829], [5.294, 1.893, 15.357], [0.543, 10.369, 16.299], [2.734, 1.375, 15.071], [0.284, 7.999, 15.801], [9.634, 10.002, 18.849]]}, "run_times": ["melt and quench of 2 cells with the learned potential PET-MAD, 64 runs (166 atoms): 3,304 to 5,383 s each on 4 vCPUs (AMD EPYC, Intel Xeon).", "r²SCAN relaxation, 123 runs (166 atoms): 114 to 1,283 s each on 16 vCPUs (AMD EPYC, Intel Xeon).", "HSE06 single point, 4 runs (166 atoms): 434 to 530 s each on 16 vCPUs (AMD EPYC)."]}